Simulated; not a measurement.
{"formula": "C12H19BiN2O4S", "space_group": "Pc", "property": "point defect", "of": {"defect": "C vacancy", "site_is_one_of": [["C", "2a", 0.0054, 0.1539, 0.9056], ["C", "2a", 0.0219, 0.4875, 0.7105], ["C", "2a", 0.0925, 0.2601, 0.6086], ["C", "2a", 0.1365, 0.3813, 0.6962], ["C", "2a", 0.3068, 0.3889, 0.7744], ["C", "2a", 0.4254, 0.4482, 0.6075], ["C", "2a", 0.5689, 0.2887, 0.7839], ["C", "2a", 0.8233, 0.3499, 0.5468], ["C", "2a", 0.8664, 0.471, 0.6354], ["C", "2a", 0.902, 0.1065, 0.442], ["C", "2a", 0.9377, 0.2426, 0.5339], ["C", "2a", 0.9372, 0.1012, 0.0964]]}, "method": {"name": "r²SCAN+rVV10 supercell at one k-point, searched from several starting structures in PBEsol, corrected for its size, and set against HSE06's band edges", "program": "VASP 6.6.1, with our DFT code for the band edges and the permittivity, and pydefect 0.10.1 for the correction"}, "notes": ["The remaining notes are on the crystal's structure and ground state.", "The gap in r²SCAN+rVV10 is typically 20 to 30% too narrow, by our tests.", "With spin–orbit coupling a gap in r²SCAN+rVV10 is usually too narrow, so it needn't be nearer the real one than the gap without."], "caution": "Some of these results are doubtful; see the notes after them.", "structure": {"cell": {"a": 8.821, "b": 8.447, "c": 11.107, "beta": 106.6}, "sites": [["N", "2a", -0.001, 0.0326, -0.0016], ["N", "2a", 0.4121, 0.3299, 0.7015], ["H", "2a", 0.0152, 0.1958, 0.1439], ["H", "2a", 0.0638, 0.1066, 0.8392], ["H", "2a", 0.0548, 0.4177, 0.279], ["H", "2a", 0.0737, 0.2542, 0.9548], ["H", "2a", 0.3073, 0.4803, 0.5499], ["H", "2a", 0.3245, 0.3116, 0.8564], ["H", "2a", 0.3405, 0.5097, 0.8068], ["H", "2a", 0.4909, 0.3968, 0.5475], ["H", "2a", 0.4836, 0.4448, 0.1543], ["H", "2a", 0.557, 0.1943, 0.8476], ["H", "2a", 0.6263, 0.3919, 0.8383], ["H", "2a", 0.6426, 0.2482, 0.726], ["H", "2a", 0.702, 0.3362, 0.4891], ["H", "2a", 0.7772, 0.4464, 0.1465], ["H", "2a", 0.7757, 0.0767, 0.4145], ["H", "2a", 0.8178, 0.1484, 0.0541], ["H", "2a", 0.8866, 0.1957, 0.8548], ["H", "2a", 0.9354, 0.1386, 0.3576], ["H", "2a", 0.9309, 0.0095, 0.1637], ["Bi", "2a", 0.2734, 0.0894, 0.587], ["C", "2a", 0.0054, 0.1539, 0.9056], ["C", "2a", 0.0219, 0.4875, 0.7105], ["C", "2a", 0.0925, 0.2601, 0.6086], ["C", "2a", 0.1365, 0.3813, 0.6962], ["C", "2a", 0.3068, 0.3889, 0.7744], ["C", "2a", 0.4254, 0.4482, 0.6075], ["C", "2a", 0.5689, 0.2887, 0.7839], ["C", "2a", 0.8233, 0.3499, 0.5468], ["C", "2a", 0.8664, 0.471, 0.6354], ["C", "2a", 0.902, 0.1065, 0.442], ["C", "2a", 0.9377, 0.2426, 0.5339], ["C", "2a", 0.9372, 0.1012, 0.0964], ["O", "2a", 0.2216, 0.2116, 0.3863], ["O", "2a", 0.3017, 0.0241, 0.7972], ["O", "2a", 0.2996, 0.2279, 0.1938], ["O", "2a", 0.4972, 0.175, 0.3956], ["S", "2a", 0.3353, 0.1522, 0.3172]], "relaxed_in": "r²SCAN+rVV10", "starting_structure": "a measured one from the Crystallography Open Database"}, "values": {"stable_charges": null, "transition_levels": null, "formation_energy_with_fermi_level_at_valence_band_top_eV": null, "formation_energy_with_fermi_level_in_mid_gap_eV": null}, "ground_state": {"method": "r²SCAN+rVV10", "program": "our DFT code", "energy_above_hull_meV_per_atom": 185, "magnetic_order": "none"}, "notes_on_the_results": {"notes": ["Charges from +2 to −2 were calculated, in a supercell of 78 atoms whose images lie 8.4 Å apart. There, at one mean-value k-point, away from Γ, VASP relaxed eleven defect structures with PBEsol, and then, with r²SCAN+rVV10, the best at each charge that the defect held. A relaxation stops, often at its first step in the second functional, once it is predicted to gain under 4 meV more in the first or 8 meV in the second, and that gain is counted. One that runs out of steps may have up to 50 meV left. The size correction (after Kumagai and Oba) uses a static permittivity of 3.5 to 6.1 by axis. Of the twelve sites that C has, only three were calculated.", "The band edges are HSE06's, by our DFT code, 5.1 eV apart. Aligned by the mean electrostatic potential, HSE06's valence-band top lies 0.52 eV below r²SCAN+rVV10's, and its conduction-band bottom 0.34 eV above r²SCAN+rVV10's, whose gap is 4.23 eV with the supercell's settings. These values leave out spin–orbit coupling, which narrows the ground state's gap by 0.32 eV. Unless it is said below, a deep level stays put while those edges move, so its depth changes by that edge's shift.", "The defect's levels aren't settled, since at a charge of +2, 0 and −2 the whole cell rearranged.", "These further numbers aren't settled. States at a charge of +2, 0 and −2 aren't counted, since the whole cell rearranged. If they are counted, then by r²SCAN+rVV10's own states, at +2, 0 and −2, (+2/0) lies 0.15 eV above the valence-band top, and (0/−2) lies 0.82 eV below the conduction-band bottom. A carrier in a wide orbital is counted from its band edge there, and moves with it from r²SCAN to HSE06. The energy of so spread a hole depends on the cell. At its one k-point, the perfect crystal's highest filled level lies 0.07 eV below the valence-band top. The formation energy in mid-gap is then 1.96 eV, under the conditions of growth that favour the defect most.", "The remaining notes are on the crystal's structure and ground state.", "The crystal's relaxation moved far from the starting structure.", "Its volume ends 5% smaller than in the measured structure from which it began. The calculation leaves out thermal and zero-point expansion."], "on_the_method": {"known_error": "This sort of defect wasn't checked systematically, but donors' levels deeper than 0.1 eV were 0.4 eV from measured ones on average, and anion vacancies' 0.6 eV; formation energies were 0.5 eV off for Schottky and Frenkel pairs, nearly all in halides, and a like calculation of neutral oxygen vacancies was 0.8 eV off."}}, "run_times": {"this_property": ["Our DFT code, r²SCAN single point, 2 runs (78 atoms): 15 s (18 k-points) and 37 s (54 k-points) on 16 vCPUs (AMD EPYC).", "Our DFT code, r²SCAN single point with band energies, 3 runs (78 atoms): from 14 s (24 k-points, bands at 4 k-points) to 81 s (18 k-points, bands at 60 k-points) on 16 vCPUs (AMD EPYC), summing to 2.1 min.", "Our DFT code, HSE06 single point with band energies (78 atoms, 12 k-points, bands at 1 k-point): 4.7 min on 32 vCPUs (Intel Xeon).", "Our DFT code, r²SCAN DFPT Γ-point phonons, permittivity and Born charges with their ground state (78 atoms, 18 k-points, further k-points of its own for the field's response): 13 min on 16 vCPUs (Intel Xeon).", "pydefect, finite-size charge corrections, 11 runs: 2 to 3 s each on 4 vCPUs, summing to 25 s.", "Its runs, timed or not, include those on the perfect crystal, and any on an element, but not those behind its hull of competing phases."]}}